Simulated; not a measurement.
{"formula": "Y2Ir4AlGe3", "space_group": "P-4m2", "property": "Mössbauer parameters", "of": {"nucleus": "193Ir"}, "method": {"name": "r²SCAN", "program": "dft", "known_error": "These runs use's own PAW data, which differ from the ground state's."}, "notes": ["Spin–orbit coupling is left out, which can move the gradients at and beside Ir. In our tests it moved some heavy elements' by next to nothing, and Bi's in Bi₂Se₃ by over half."], "structure": {"cell": {"a": 4.137, "c": 10.329}, "sites": [["Y", "2g", 0, 0.5, 0.2474], ["Ir", "1a", 0, 0, 0], ["Ir", "1b", 0.5, 0.5, 0], ["Ir", "2g", 0, 0.5, 0.6352], ["Al", "1c", 0.5, 0.5, 0.5], ["Ge", "1d", 0, 0, 0.5], ["Ge", "2g", 0, 0.5, 0.8688]], "relaxed_in": "r²SCAN", "starting_structure": "a calculated one from the Alexandria database"}, "values": {"sites": {"Ir1": {"isomer_shift_mm_per_s": -0.48, "quadrupole_splitting_mm_per_s": 1.83, "Vzz_1e21_V_per_m2": 11.9, "asymmetry": 0, "Vzz_axis": "along c"}, "Ir2": {"isomer_shift_mm_per_s": -0.47, "quadrupole_splitting_mm_per_s": 1.67, "Vzz_1e21_V_per_m2": 10.8, "asymmetry": 0, "Vzz_axis": "along c"}, "Ir3": {"isomer_shift_mm_per_s": 1.1, "quadrupole_splitting_mm_per_s": 1.74, "Vzz_1e21_V_per_m2": 11.2, "asymmetry": 0.2, "Vzz_axis": "at right angles to c"}}, "mean_isomer_shift_mm_per_s": 0.32}, "ground_state": {"method": "r²SCAN", "program": "dft", "energy_above_hull_meV_per_atom": 64, "magnetic_order": "none"}, "notes_on_the_results": {"notes": ["The parameters are for atoms at rest. Velocities are for the γ ray of 73 keV. The splitting has the sign of eQVzz, for the ground level's tabulated quadrupole moment Q of +751 mb (Stone, IAEA, INDC(NDS)-0833, 2021). A site's number counts its element's sites in the structure's order.", "By Löwdin's projections in the DFT code, Ir1's d orbitals hold 8.11 electrons, and dxy + dx²−y² − (dxz + dyz)/2 − dz² is −0.18, with z along the axis of Vzz; Ir2's d orbitals hold 8.10 electrons, and dxy + dx²−y² − (dxz + dyz)/2 − dz² is −0.15, with z along the axis of Vzz; Ir3's d orbitals hold 8.23 electrons, and dxy + dx²−y² − (dxz + dyz)/2 − dz² is −0.08, with z along the axis of Vzz. These counts move charge from anions to cations, so they compare only between sites with like neighbours, and to about 0.03 electron. A positive imbalance makes Vzz more positive, but uneven p orbitals, which aren't counted, often outweigh it.", "The isomer shift is against Ir metal, from the density at the nucleus by a straight line that is fitted to the measured shifts of 7 sites. So few sites make the known error itself unsure, and five of them are complex ions, which we calculated in salts of our own choice."]}, "run_times": {"this_property": ["r²SCAN single point with electric field gradients (10 atoms, 2,250 k-points): 56 s on 4 vCPUs (AMD EPYC).", "r²SCAN single point with electric field gradients on a coarser k-mesh as a check (10 atoms, 1,024 k-points): 2.2 min on 4 vCPUs (Intel Xeon).", "r²SCAN single point (10 atoms, 486 k-points): 42 s on 4 vCPUs (AMD EPYC).", "Together these used 15 vCPU-minutes."]}}